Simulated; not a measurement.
{"formula": "Ca2PaH8", "space_group": "Immm", "property": "band gap", "method": {"name": "HSE06, without phonons or spin–orbit coupling", "program": "dft", "known_error": "We have no test on such magnets, and in our tests on four magnetic dioxides of actinides HSE06 missed the measured gap by 0.3 eV on average."}, "notes": ["The least direct gap is taken within one spin.", "HSE06 with spin–orbit coupling isn't set up here for magnets.", "Spin–orbit coupling, which is left out, splits a partly filled f shell, and may change this gap markedly.", "Coordinates of k are in the reciprocal axes of the conventional cell.", "The remaining notes are on the crystal's structure and ground state.", "Few compounds of Pa have been made, so a missing competing phase is likelier than usual.", "A partly filled 5f shell has several states in r²SCAN, and a calculation can end in one that is up to 0.1 eV per atom above the lowest, with another gap and another ranking of the magnetic orders. In our tests, r²SCAN's volumes for metals with moments on uranium, plutonium or americium ran from 6% too small to 15% too large.", "The ground state's moments on protactinium are the spins alone, without the orbital moments that spin–orbit coupling brings. The real moments on protactinium, and their order, may be quite different, and in many such metals they vanish.", "r²SCAN can give a metal moments that are too large, or that the real one lacks, and can choose the wrong order."], "caution": "The crystal's structure or ground state is in some doubt; see the notes after the results.", "values": {"band_gap_eV": 0.81, "gap_type": "indirect", "valence_top_at": "zone-boundary point k = (0, 0, 1)", "conduction_bottom_at": "zone-boundary point k = (0.5, 0, 0.5)", "least_direct_gap_eV": 1.08, "least_direct_gap_at": "zone-boundary point k = (0.5, 0, 0.5)", "band_gap_with_spin_orbit_eV": null, "sizes_of_the_largest_moments_within_atomic_spheres_μB": {"Pa": 0.75}}, "structure": {"cell": {"a": 3.589, "b": 5.601, "c": 11.157}, "sites": [["Ca", "4i", 0, 0, 0.3219], ["Pa", "2a", 0, 0, 0], ["H", "4h", 0, 0.2307, 0.5], ["H", "4j", 0.5, 0, 0.1365], ["H", "8l", 0, 0.2591, 0.1536]], "relaxed_in": "r²SCAN", "starting_structure": "a calculated one from the Alexandria database"}, "ground_state": {"method": "r²SCAN", "program": "dft", "energy_above_hull_meV_per_atom": 0, "band_gap_eV": 0.0, "band_gap_with_spin_orbit_eV": 0.0, "magnetic_order": "ferromagnetic", "kind_of_order_is_decided_in_this_method": false}, "notes_on_the_results": {"notes": ["Both edges belong to the majority spin.", "The structure was relaxed as a metal's, since r²SCAN leaves it no gap.", "The remaining notes are on the crystal's structure and ground state.", "The magnetic order is undecided, since an order that lay near or below parallel spins in rougher runs has no final run on this structure.", "The ground state's Fermi level lies about 0.4 eV above a gap of about 1.8 eV, with 1 electron between them for every 11 atoms. DFT can miss strong correlation in the 5f bands of protactinium, so the real states at the Fermi level may be quite different."]}, "run_times": {"this_property": ["HSE06 single point with band energies, 3 runs (11 atoms, 160 k-points, spin-polarised): from 1.9 min (bands at 5 k-points) to 22 min (bands at 7 k-points) on 16 vCPUs, summing to 41 min.", "PBEsol+U single point, 2 runs (11 atoms, 36 k-points, spin-polarised): 9 to 17 s each on 4 vCPUs (Intel Xeon).", "PBEsol+U single point (11 atoms, 36 k-points, spin-polarised): 9 s on 16 vCPUs (Intel Xeon).", "PBEsol+U search for the lowest filling of the orbitals (11 atoms, 36 k-points, spin-polarised, light settings): 37 s on 4 vCPUs (Intel Xeon).", "Together these used 11 vCPU-hours."]}}